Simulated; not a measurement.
{"formula": "YPdSn2", "space_group": "P4/nmm", "property": "electric field gradients and quadrupole couplings", "method": {"name": "r²SCAN", "program": "our DFT code", "known_error": "In our tests on 74 crystals, 83 quadrupole couplings of various elements lay typically 10% from the measured ones, and within 25% four times in five, though small ones can be far off."}, "notes": ["The gradients are for atoms at rest. Vzz is the tensor's principal value of largest size. A coupling is the size of eQVzz/h, for the isotope's tabulated quadrupole moment Q (Stone, IAEA, INDC(NDS)-0833, 2021). A site's number counts its element's sites in the structure's order.", "Spin–orbit coupling is left out, which can move the gradients at and beside Sn. In our tests it moved some heavy elements' by next to nothing, and Bi's in Bi₂Se₃ by over half.", "The gradient at Pd is what is left of large parts that cancel. In our repeats of gradients over 0.3 × 10²¹ V/m² that passed our other checks, our DFT code's and VASP's sizes differed by over a quarter at 3 of 36 sites of Pd and 12 of 55 of Pt."], "caution": "Some of these results are doubtful; see the notes after them.", "structure": {"origin_choice": 2, "cell": {"a": 4.421, "c": 9.461}, "sites": [["Y", "2c", 0.25, 0.25, 0.2352], ["Pd", "2a", 0.75, 0.25, 0], ["Sn", "2b", 0.75, 0.25, 0.5], ["Sn", "2c", 0.25, 0.25, 0.8315]], "relaxed_in": "r²SCAN", "starting_structure": "a calculated one from the Alexandria database"}, "values": {"sites": {"Y": {"Vzz_1e21_V_per_m2": -0.69, "asymmetry": 0.0}, "Pd": {"Vzz_1e21_V_per_m2": 0.34, "asymmetry": 0.0, "Vzz_axis": "along c", "isotope": "105Pd", "quadrupole_coupling_size_MHz": 5.44, "highest_NQR_line_MHz": 1.63}, "Sn1": {"Vzz_1e21_V_per_m2": -12.5, "asymmetry": 0.0}, "Sn2": {"Vzz_1e21_V_per_m2": 15.8, "asymmetry": 0.0}}}, "ground_state": {"method": "r²SCAN", "program": "our DFT code", "energy_above_hull_meV_per_atom": 54, "magnetic_order": "none"}, "notes_on_the_results": {"notes": ["At Pd, a coarser mesh of k-points changes the gradient by 18%.", "By Löwdin's projections, Pd's d orbitals hold 9.35 electrons, and dxy + dx²−y² − (dxz + dyz)/2 − dz² is +0.06, with z along the axis of Vzz. These counts move charge from anions to cations, so they compare only between sites with like neighbours, and to about 0.03 electron. A positive imbalance makes Vzz more positive, but uneven p orbitals, which aren't counted, often outweigh it.", "At Y, Sn1 and Sn2, a coarser mesh of k-points may change the gradient by up to a quarter, or by 0.04 × 10²¹ V/m² where it is small.", "The remaining notes are on the crystal's structure and ground state.", "The crystal lies 54 meV per atom above another structure of this formula, one from Alexandria in space group Pnma."]}, "run_times": {"this_property": ["Our DFT code, r²SCAN single point with electric field gradients (8 atoms, 2,028 k-points): 14 s on 16 vCPUs (Intel Xeon).", "Our DFT code, r²SCAN single point with electric field gradients (8 atoms, 1,000 k-points): 46 s on 4 vCPUs (Intel Xeon).", "Our DFT code, r²SCAN single point (8 atoms, 486 k-points): 39 s on 4 vCPUs (Intel Xeon).", "Together these used 9.4 vCPU-minutes."]}}